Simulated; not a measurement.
{"formula": "MnRhPdZn", "space_group": "F-43m", "property": "optical response and colour of a metal", "method": {"name": "r²SCAN", "program": "dft", "known_error": "In our tests on 21 metals, its reflectance near 633 nm missed the measured one by 4 percentage points in the median, but by 19 to 28 in copper, TiN and AuAl₂, and in an earlier test by 38 in VN."}, "notes": ["The spectrum is that of independent particles, without local fields or spin–orbit coupling. The free electrons' damping isn't calculated, but taken as 0.1 eV. The transitions between bands are smeared by 0.1 eV, and their lifetimes, which would smooth peaks and dips, are left out.", "A reflectance is a flat surface's at normal incidence, and the colour is that of its mirror reflection in daylight. They and ε are means over polarisations. The film is free-standing and has that mean ε, and the sunlight is AM1.5G. The sphere is far smaller than the wavelength, and a value for a range is a mean over photon energy.", "These are the figures of the magnetic order that is given, and can change much with that order. The plasma energy and colour can be far off if the moments are false. Its magnetic order, with its orbitals, has less symmetry than the structure, and so adds to any difference between polarisations. Domains, or warmth, would average that part out.", "The lowest plasmon is taken as the first energy at which ε₁ rises through zero with an ε₂ under 2, or under 5 if that zero is sharp.", "The remaining notes are on the crystal's structure and ground state.", "r²SCAN can give a metal moments that are too large, or that the real one lacks, and can choose the wrong order."], "caution": "The crystal's structure or ground state is in some doubt; see the notes after the results.", "values": {"unscreened_plasma_energy_of_free_electrons_eV": 4.06, "lowest_plasmon_eV": null, "interband_onset_eV": null, "reflectance_percent": {"450 nm": 53, "550 nm": 55, "633 nm": 55, "650 nm": 55}, "permittivity_at_633_nm": {"ε1": 0.76, "ε2": 22}, "interband_ε2": {"0.5 eV": 51, "0.75 eV": 42, "1 eV": 35, "1.25 eV": 33, "1.5 eV": 24, "2 eV": 22, "3 eV": 13, "5 eV": 7.0}, "colour_CIELAB": {"L*": 79, "a*": -1, "b*": 1, "C*": 2}, "sunlight_absorbed_by_an_opaque_piece_percent": 42, "daylight_through_a_10_nm_film_percent": 21, "width_of_hyperbolic_range_eV": null, "absorption_of_a_small_sphere_in_water_um2_per_um3": {"400 to 700 nm": 15, "700 to 1350 nm": 5.0}, "mean_interband_ε2_from_800_to_2500_nm": 36}, "structure": {"cell": {"a": 6.067}, "sites": [["Mn", "4a", 0, 0, 0], ["Rh", "4c", 0.25, 0.25, 0.25], ["Pd", "4d", 0.75, 0.75, 0.75], ["Zn", "4b", 0.5, 0.5, 0.5]], "relaxed_in": "r²SCAN", "starting_structure": "a calculated one from the Alexandria database"}, "ground_state": {"method": "r²SCAN", "program": "dft", "energy_above_hull_meV_per_atom": 12, "magnetic_order": "antiferromagnetic"}, "notes_on_the_results": {"notes": ["The free electrons' plasma energy is 4.06 eV (4.2 at 44° from b, 4.2 at 35° from c and 3.8 at 55° from a). The mean ε₁ first rises through zero at 1.00 eV, but with an ε₂ of 36 that is too damped to count as a plasmon. The mean ε has no plasmon up to 24 eV.", "Up to 8 eV, the mean ε₂ of the transitions between bands has a local peak of 53 at 0.4 eV. It is already over 1 at 0.3 eV, the lowest energy that is looked at, so no onset is given.", "At 633 nm, by axis, ε is −1.1 + 21i at 38° from c, −1.1 + 21i at 38° from b and 4.5 + 25i at 55° from c.", "The absorption of a small sphere of it in water has no strong, clear peak between 0.5 and 5 eV, but rises to 76 μm² per μm³ by 5 eV. The sphere's plasmon needs ε₁ near −3.5 and a small ε₂.", "From 0.82 eV to 2.31 eV, ε₁ is negative for one polarisation and positive for another, and that is the widest of several such stretches. But to count as hyperbolic it has to be larger in size than ε₂ in both, and no such range is 0.05 eV wide. Within that stretch it comes nearest at 1.24 eV, where ε is −5.9 + 35i at 35° from b and 5.2 + 31i at 55° from c.", "The order of its spins splits polarisations that the structure makes alike, so its contrast between polarisations and any hyperbolic range may owe something to that order, and aren't given as values.", "The remaining notes are on the crystal's structure and ground state.", "In its magnetic order, a distortion strains the crystal by up to 0.3%, which is averaged out in the structure that is given."]}, "run_times": {"this_property": ["r²SCAN single point with independent-particle optics (8 atoms, 2,048 k-points, 130 bands, k·p interpolation between the k-points, spin-polarised): 2.4 min on 16 vCPUs (AMD EPYC)."]}}